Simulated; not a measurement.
{"formula": "Ca5ZnGa2", "space_group": "I4/mcm", "property": "Bader charges", "method": {"name": "r²SCAN, with Bader's analysis of the density", "program": "our DFT code", "known_error": "In our tests on over 100 crystals, our DFT code's and VASP's mean charges of an element differed by 0.01 e in the median, and by about 0.3 e at most, in perchlorates, where our DFT code's match a calculation with all the electrons."}, "notes": ["A Bader charge is not an oxidation state: in a salt it's usually smaller, and in an alloy it also counts how the atoms share the space.", "Our own script averages the atoms' charges, and gives any maximum of the density on a bond between two like atoms of a non-metal or metalloid to those atoms.", "The remaining notes are on the crystal's structure and ground state.", "r²SCAN can give a metal moments that are too large, or that the real one lacks, and can choose the wrong order."], "caution": "Some of these results are doubtful; see the notes after them.", "structure": {"cell": {"a": 7.981, "c": 14.813}, "sites": [["Ca", "4c", 0, 0, 0], ["Ca", "16l", 0.1743, 0.6743, 0.1418], ["Zn", "4a", 0, 0, 0.25], ["Ga", "8h", 0.3877, 0.8877, 0]], "relaxed_in": "r²SCAN", "starting_structure": "a calculated one from the Alexandria database"}, "values": {"mean_charges_e": null}, "ground_state": {"method": "r²SCAN", "program": "our DFT code", "energy_above_hull_meV_per_atom": 29, "magnetic_order": "ferromagnetic"}, "notes_on_the_results": {"notes": ["A run for this analysis departs from the ground state's: a moment differs by 0.83 μB. So one of the two isn't converged, or they are in different states. For that reason its figures, which follow, don't count as the crystal's values.", "Bader charges, in e, as each element's mean: Ca +1.26, Zn −2.41 and Ga −1.94.", "The atoms' regions have mean volumes, in Å³, of: Ca 18.1, Zn 59.8 and Ga 42.9."]}, "run_times": {"this_property": ["Our DFT code, r²SCAN single point with Bader charges, 2 runs (16 atoms, 256 k-points, spin-polarised): 55 to 72 s each on 16 vCPUs."]}}